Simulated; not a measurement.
{"formula": "Sr2MgWN4", "space_group": "Pmmn", "property": "lattice thermal conductivity", "of": {"temperature_K": 300}, "method": {"name": "harmonic phonons by finite displacements in r²SCAN", "program": "Our DFT code for the forces and phonopy 4.13 for the interpolation, with our own scripts for the force constants and sums", "known_error": "In our tests of r²SCAN, 11 of 136 crystals with a measured structure had an imaginary mode, and in 7 crystals whose lowest mode was at 20i to 73i cm⁻¹, VASP's lay within 9 cm⁻¹ of it."}, "notes": ["Wavevectors q are in the reciprocal axes of the conventional cell.", "The values leave out spin–orbit coupling.", "The remaining notes are on the crystal's structure and ground state.", "The gap in r²SCAN is typically 20 to 30% too narrow, by our tests."], "values": {"conductivity_W_per_m_K": null}, "structure": {"origin_choice": 2, "cell": {"a": 5.935, "b": 7.112, "c": 6.16}, "sites": [["Sr", "4e", 0.25, 0.0019, 0.238], ["Mg", "2a", 0.25, 0.25, 0.7872], ["W", "2b", 0.25, 0.75, 0.7982], ["N", "4e", 0.25, 0.5219, 0.6443], ["N", "4f", 0.5047, 0.25, 0.0143]], "relaxed_in": "r²SCAN", "starting_structure": "a calculated one from the Alexandria database"}, "ground_state": {"method": "r²SCAN", "program": "our DFT code", "energy_above_hull_meV_per_atom": 40, "magnetic_order": "none"}, "notes_on_the_results": {"notes": ["No conductivity was calculated, since the Boltzmann equation needs every phonon to be real.", "There are imaginary modes at 1 of the 8 wavevectors that were calculated. The lowest calculated mode is 39i cm⁻¹ at q = (0, 0, 1/2). It has 44% of its kinetic energy on W, 35% on Sr and 15% on N, and moves the atoms mostly along b. So the crystal would distort at 0 K, unless zero-point motion prevents it. Heat can make such a structure stable, which harmonic phonons can't show.", "The remaining notes are on the crystal's structure and ground state.", "The crystal's relaxation began in space group Pmn2_1 with 16 atoms in the primitive cell, and ended within 0.03 Å of the higher symmetry of space group Pmmn."]}, "run_times": {"this_property": ["Our DFT code, r²SCAN single point (16 atoms, 128 k-points): 26 s on 4 vCPUs (AMD EPYC).", "Our DFT code, r²SCAN single point, 66 runs: from 8 s (16 atoms, 128 k-points) to 63 s (32 atoms, 64 k-points) on 16 vCPUs, summing to 31 min.", "Our DFT code, r²SCAN DFPT permittivity and Born charges with their ground state (16 atoms, 72 k-points, further k-points of its own for the field's response): 22 s on 16 vCPUs (AMD EPYC).", "phonopy, phonon spectrum and thermal properties from given force constants (16 atoms): 4 s on 4 vCPUs (AMD EPYC).", "phonopy, phonon density of states from given force constants (16 atoms): 3 s on 4 vCPUs (AMD EPYC).", "Together these used 8.3 vCPU-hours."]}}